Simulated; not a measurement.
{"material": "amorphous SiO₂/largely crystalline HfO₂ with an oxide layer of 50% Lu and 50% Nb, at 3.6×10¹⁴ cations/cm²", "family": "thinner and thicker dipole layers between amorphous silica and largely crystalline hafnia", "design": {"dopant": "Lu", "codopant": "Nb", "share": 50, "cations": 4}, "added_cations_1e14_per_cm2": {"Lu": 1.81, "Nb": 1.81}, "method": "Learned potentials made this structure. NEP89 quenched the two films, and PET-MAD relaxed them, and then, with every mass set to 25 u, melted the middle of the stack at 5000 K, held it at 3200 K for 4.5 ps, cooled it to 1400 K in 9 ps and then to 100 K, and relaxed it. r²SCAN at 500 eV (PAW, Γ point, dipole correction) then relaxed it for up to 12 steps, towards 0.12 eV/Å. Atoms tagged 0 stayed where the potentials put them, and those tagged 2 moved as one body. The undoped stacks' and crystalline oxides' values were calculated beforehand in the DFT code, with the same PAW files. A threshold shift is the vacuum step of a blank, which is the same stack with a layer of HfO₂, less this stack's. The blank's layer has as many cations as this one. What HSE06 adds to the blank is taken from a blank with eight. No cell was tested for whether bonds still join the silica to the hafnia.", "check_against_measurements": "At this dose the method failed its check. With La, Al and Y, mean shifts from the blank were 0.165 V off, where predicting no shift gives 0.166, though the three came out in the measured order. From the stack with no layer, which wasn't the check's zero, they were 0.05 V off. The measured values were interpolated or scaled from other doses, and the other elements and quantities are unchecked at this one. No measured shift was compared for Lu. No measured shift was compared for Nb.", "limits": "There is no silicon channel, gate metal or fixed charge, and the layer was put at the interface by hand. The potentials have no explicit long-range electrostatics. PET-MAD's energies favour large dipoles more than r²SCAN's do, so it probably exaggerates differences between layers. The slab's free faces can set its gap. The melt's height is fixed by an assumed volume for each oxide, which the added thickness mostly repeats.", "note": "This is one small glass. Its step scatters from glass to glass by 0.6 to 1.2 V, depending on the layer, so only the mean of many is a prediction. A state's shares are as the DFT code divides it among the atoms, and another division would give other shares.", "zero_of_the_shifts": "The blank only adds HfO₂ to HfO₂, which should shift nothing, yet its vacuum step lies 0.21 ± 0.05 V from that of the stack with no layer, for an unknown cause. So the zero of these shifts is unsure by about that much, and those from the blank were mostly more negative than the measured ones. This layer's mean shift is negative from the blank and positive from the stack with no layer, so the calculation doesn't show which way it moves a threshold.", "threshold_shift_of_all_cells_V": {"mean": -0.045, "standard_error": 0.076, "cells": 127, "mean_from_the_stack_with_no_layer": 0.175}, "r2SCAN": {"vacuum_step_hafnia_less_silica_eV": -0.421, "slab_gap_eV": 3.271, "highest_filled_state_shares": {"Si": 0.01, "O": 0.91, "Hf": 0.04, "Lu": 0.04, "Nb": 0.0}, "lowest_empty_state_shares": {"Si": 0.0, "O": 0.34, "Hf": 0.11, "Lu": 0.0, "Nb": 0.55}, "threshold_shift_V": -0.078, "largest_force_left_eV_per_angstrom": 0.085, "dopants": {"Lu": {"effective_coordination_number": 6.39, "oxygen_bond_angstrom": 2.241, "share_of_its_oxygens_on_Si": 0.5, "share_of_its_oxygens_on_Hf": 0.79}, "Nb": {"effective_coordination_number": 4.85, "oxygen_bond_angstrom": 1.937, "share_of_its_oxygens_on_Si": 0.27, "share_of_its_oxygens_on_Hf": 0.73}}, "Si_O_Si_bridges": 38, "oxygens_on_one_Si": 20, "O_O_bonds": 0}, "structure_from_the_learned_potentials": {"cell_angstrom": [10.5, 10.5, 29.0], "elements": "Si O O Si Si Si Si O O Si Si O Si O O O O O O Si O O Si O O O O Si O Si O Si O O O O O O Si O O O Si O Si O Si Si O Si O Si Si O O Si O O O O O O O Si O Si O O O O O O O O O O Hf O O O O O O Hf Hf O Hf Hf Hf Hf O Hf O O Hf Hf Hf O O O O O O Hf Hf O O O O O O O Hf O O Hf O O O O O Hf O Hf O O O O O O O Hf O Hf O Hf Hf O O O Hf O Hf Hf O Lu Lu O Nb O O O O Nb O O", "tags": "111001111100101010001101100110101000101010111000011100101001101101110101111211211211111112111211211121221121112122111221211122121221121121112211111111111111", "positions_angstrom": [[3.099, 5.793, 11.439], [3.858, 5.729, 12.834], [3.311, 5.249, 18.882], [3.596, 3.694, 6.62], [5.059, 10.08, 8.44], [7.599, 4.267, 12.155], [8.437, 5.497, 15.778], [10.436, 6.974, 13.687], [9.685, 1.38, 11.804], [3.165, 8.94, 15.896], [6.963, 6.134, 8.207], [6.933, 4.547, 8.498], [9.14, 10.492, 11.2], [4.485, 0.013, 5.229], [3.164, 2.152, 14.49], [4.47, 0.942, 7.744], [0.683, 2.459, 13.593], [0.477, 1.61, 7.887], [4.698, 9.013, 7.292], [1.615, 8.083, 7.079], [8.923, 2.58, 16.349], [10.205, 5.743, 9.364], [4.222, 6.594, 6.573], [0.033, 3.76, 11.284], [7.928, 3.603, 10.732], [10.227, 4.294, 7.229], [6.672, 10.283, 8.606], [9.148, 0.922, 16.122], [8.222, 6.959, 15.165], [5.058, 1.201, 6.226], [6.276, 3.841, 12.962], [3.952, 9.093, 5.828], [9.82, 10.39, 9.703], [4.401, 7.62, 5.292], [2.312, 8.982, 5.869], [0.42, 6.954, 7.006], [0.547, 7.432, 16.804], [8.428, 6.353, 7.505], [4.61, 4.086, 9.672], [5.656, 6.439, 7.315], [1.928, 4.581, 14.323], [4.059, 3.789, 8.167], [4.335, 8.571, 11.096], [3.393, 4.334, 10.679], [7.157, 3.22, 9.385], [4.502, 2.638, 5.776], [7.608, 0.792, 7.707], [0.862, 3.185, 7.704], [8.03, 2.126, 8.579], [6.472, 6.571, 10.838], [6.139, 4.458, 18.387], [0.69, 4.769, 10.235], [9.959, 5.845, 7.745], [2.048, 3.235, 6.604], [5.823, 7.906, 11.478], [10.395, 0.1, 8.14], [7.164, 7.093, 9.49], [1.39, 3.783, 9.13], [3.802, 5.15, 5.971], [4.402, 9.533, 9.787], [7.501, 0.063, 11.364], [8.996, 0.065, 7.278], [8.792, 3.585, 13.089], [1.797, 3.013, 14.642], [0.916, 9.347, 7.88], [10.119, 2.761, 12.446], [5.644, 2.835, 9.88], [7.487, 5.894, 11.929], [6.688, 1.162, 6.391], [1.5, 5.776, 11.209], [2.917, 7.122, 7.487], [10.48, 0.437, 16.983], [6.488, 8.622, 19.842], [5.697, 9.928, 17.745], [4.196, 2.786, 19.538], [6.769, 0.284, 23.771], [5.169, 5.202, 14.255], [5.516, 6.92, 14.856], [8.699, 6.06, 22.13], [9.332, 2.99, 18.831], [3.393, 7.308, 10.814], [9.963, 4.02, 21.389], [8.396, 5.18, 17.455], [6.184, 10.067, 12.766], [0.095, 4.143, 17.433], [8.772, 7.051, 19.855], [1.769, 1.289, 17.647], [0.127, 2.375, 20.308], [1.828, 6.788, 18.339], [5.296, 5.86, 22.64], [5.544, 7.176, 17.802], [5.6, 2.304, 20.838], [0.279, 5.54, 18.918], [3.609, 9.451, 22.598], [9.789, 8.849, 17.5], [10.305, 5.944, 20.851], [7.635, 7.638, 21.424], [3.87, 10.338, 19.858], [3.604, 2.056, 17.227], [5.809, 1.075, 13.977], [6.681, 4.861, 23.614], [1.174, 2.732, 16.186], [0.401, 7.561, 21.894], [5.529, 9.902, 22.58], [4.255, 3.961, 17.691], [6.819, 1.759, 19.081], [7.443, 2.726, 21.681], [3.185, 7.643, 20.045], [8.015, 0.116, 17.02], [1.222, 0.705, 19.549], [2.021, 2.523, 21.515], [7.21, 4.56, 15.299], [2.773, 0.595, 21.343], [6.094, 7.93, 22.75], [9.984, 5.027, 15.581], [7.064, 6.402, 18.726], [4.334, 4.469, 15.832], [6.414, 0.316, 20.963], [4.655, 4.147, 21.617], [3.169, 8.258, 17.419], [3.542, 6.591, 23.142], [2.942, 4.092, 20.568], [0.562, 8.358, 19.127], [4.524, 8.658, 18.945], [8.578, 9.317, 22.042], [9.922, 0.852, 21.486], [8.954, 9.932, 19.257], [8.934, 2.447, 23.72], [9.559, 9.264, 12.215], [1.87, 5.686, 21.108], [4.489, 1.337, 22.167], [7.474, 3.093, 17.709], [2.581, 10.448, 16.242], [8.211, 0.976, 22.601], [1.78, 5.302, 16.886], [10.279, 9.369, 20.789], [8.335, 4.103, 22.815], [1.443, 3.117, 18.796], [6.27, 6.175, 20.747], [4.626, 9.52, 15.371], [2.492, 7.719, 21.898], [1.488, 9.65, 21.646], [4.438, 1.129, 15.597], [1.237, 6.279, 15.096], [5.423, 5.466, 10.25], [7.354, 2.491, 14.528], [6.481, 8.326, 15.97], [7.267, 8.922, 13.91], [7.124, 10.336, 18.915], [9.778, 9.15, 15.375], [8.762, 0.896, 14.573], [2.491, 7.868, 14.932], [8.01, 7.951, 17.562], [9.208, 8.336, 13.881], [4.275, 9.596, 12.323], [6.112, 2.268, 16.385]]}, "structure_after_r2SCAN": {"cell_angstrom": [10.5, 10.5, 29.0], "elements": "Si O O Si Si Si Si O O Si Si O Si O O O O O O Si O O Si O O O O Si O Si O Si O O O O O O Si O O O Si O Si O Si Si O Si O Si Si O O Si O O O O O O O Si O Si O O O O O O O O O O Hf O O O O O O Hf Hf O Hf Hf Hf Hf O Hf O O Hf Hf Hf O O O O O O Hf Hf O O O O O O O Hf O O Hf O O O O O Hf O Hf O O O O O O O Hf O Hf O Hf Hf O O O Hf O Hf Hf O Lu Lu O Nb O O O O Nb O O", "tags": "111001111100101010001101100110101000101010111000011100101001101101110101111211211211111112111211211121221121112122111221211122121221121121112211111111111111", "positions_angstrom": [[3.11, 5.81, 11.446], [3.864, 5.753, 12.843], [3.261, 5.309, 18.906], [3.596, 3.694, 6.62], [5.059, 10.08, 8.44], [7.58, 4.278, 12.153], [8.414, 5.593, 15.784], [10.412, 7.081, 13.73], [9.713, 1.425, 11.795], [3.127, 9.027, 15.94], [6.963, 6.134, 8.207], [6.933, 4.547, 8.498], [9.144, 10.54, 11.209], [4.485, 0.013, 5.229], [3.148, 2.236, 14.535], [4.47, 0.942, 7.744], [0.681, 2.518, 13.616], [0.477, 1.61, 7.887], [4.698, 9.013, 7.292], [1.615, 8.083, 7.079], [8.909, 2.696, 16.401], [10.21, 5.748, 9.359], [4.222, 6.594, 6.573], [0.04, 3.8, 11.301], [7.917, 3.609, 10.733], [10.227, 4.294, 7.229], [6.672, 10.283, 8.606], [9.137, 1.033, 16.175], [8.211, 7.076, 15.21], [5.058, 1.201, 6.226], [6.253, 3.856, 12.954], [3.952, 9.093, 5.828], [9.82, 10.408, 9.709], [4.401, 7.62, 5.292], [2.312, 8.982, 5.869], [0.42, 6.954, 7.006], [0.515, 7.514, 16.844], [8.428, 6.353, 7.505], [4.603, 4.09, 9.677], [5.656, 6.439, 7.315], [1.897, 4.662, 14.364], [4.059, 3.789, 8.167], [4.346, 8.592, 11.109], [3.397, 4.339, 10.693], [7.152, 3.221, 9.384], [4.502, 2.638, 5.776], [7.608, 0.792, 7.707], [0.862, 3.185, 7.704], [8.03, 2.126, 8.579], [6.461, 6.579, 10.833], [6.125, 4.524, 18.45], [0.698, 4.782, 10.234], [9.959, 5.845, 7.745], [2.048, 3.235, 6.604], [5.834, 7.922, 11.478], [10.395, 0.1, 8.14], [7.158, 7.097, 9.487], [1.39, 3.783, 9.13], [3.802, 5.15, 5.971], [4.409, 9.547, 9.792], [7.503, 0.137, 11.379], [8.996, 0.065, 7.278], [8.782, 3.616, 13.09], [1.772, 3.091, 14.68], [0.916, 9.347, 7.88], [10.119, 2.802, 12.464], [5.638, 2.837, 9.874], [7.475, 5.903, 11.924], [6.688, 1.162, 6.391], [1.516, 5.8, 11.188], [2.917, 7.122, 7.487], [10.455, 0.548, 17.049], [6.442, 8.684, 19.875], [5.672, 10.01, 17.79], [4.141, 2.856, 19.572], [6.717, 0.346, 23.806], [5.182, 5.275, 14.286], [5.484, 7.005, 14.864], [8.647, 6.123, 22.166], [9.284, 3.078, 18.89], [3.408, 7.327, 10.826], [9.911, 4.082, 21.424], [8.336, 5.268, 17.449], [6.175, 10.148, 12.78], [0.059, 4.227, 17.463], [8.73, 7.13, 19.896], [1.757, 1.38, 17.692], [0.084, 2.435, 20.353], [1.782, 6.857, 18.386], [5.244, 5.923, 22.675], [5.512, 7.245, 17.827], [5.54, 2.381, 20.878], [0.223, 5.628, 18.955], [3.557, 9.514, 22.634], [9.763, 8.934, 17.534], [10.25, 6.001, 20.895], [7.583, 7.701, 21.459], [3.828, 10.409, 19.885], [3.581, 2.161, 17.248], [5.796, 1.136, 14.015], [6.629, 4.924, 23.649], [1.155, 2.818, 16.219], [0.349, 7.624, 21.929], [5.477, 9.965, 22.615], [4.251, 4.049, 17.727], [6.764, 1.836, 19.133], [7.391, 2.789, 21.716], [3.161, 7.706, 20.084], [7.982, 0.247, 17.066], [1.209, 0.791, 19.596], [1.969, 2.586, 21.55], [7.2, 4.682, 15.232], [2.721, 0.658, 21.378], [6.042, 7.994, 22.786], [9.96, 5.122, 15.607], [7.03, 6.488, 18.746], [4.332, 4.583, 15.871], [6.362, 0.378, 20.998], [4.603, 4.21, 21.652], [3.14, 8.333, 17.457], [3.49, 6.654, 23.177], [2.888, 4.155, 20.596], [0.524, 8.44, 19.163], [4.484, 8.728, 18.979], [8.526, 9.38, 22.077], [9.87, 0.914, 21.521], [8.916, 10.029, 19.29], [8.882, 2.51, 23.755], [9.554, 9.327, 12.235], [1.818, 5.749, 21.143], [4.437, 1.4, 22.202], [7.453, 3.154, 17.779], [2.551, 10.537, 16.293], [8.159, 1.039, 22.636], [1.73, 5.388, 16.924], [10.231, 9.423, 20.835], [8.283, 4.166, 22.85], [1.389, 3.2, 18.835], [6.224, 6.242, 20.77], [4.594, 9.596, 15.426], [2.44, 7.782, 21.933], [1.436, 9.713, 21.682], [4.423, 1.217, 15.636], [1.211, 6.366, 15.132], [5.413, 5.478, 10.238], [7.325, 2.571, 14.561], [6.443, 8.409, 15.991], [7.249, 9.027, 13.941], [7.082, 10.413, 18.972], [9.76, 9.268, 15.423], [8.766, 1.015, 14.619], [2.445, 7.97, 14.967], [7.977, 8.064, 17.605], [9.2, 8.443, 13.927], [4.284, 9.624, 12.331], [6.086, 2.379, 16.42]]}, "run_times": ["melt and quench of 2 cells with the learned potential PET-MAD, 64 runs (156 atoms): 2,317 to 8,830 s each on 4 vCPUs (AMD EPYC, Intel Xeon).", "r²SCAN relaxation, 128 runs (156 atoms): 82 to 700 s each on 16 vCPUs (AMD EPYC, Intel Xeon).", "HSE06 single point, 4 runs (156 atoms): 394 to 645 s each on 16 vCPUs (AMD EPYC, Intel Xeon)."]}